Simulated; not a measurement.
{"formula": "AgIrCl2F4", "space_group": "C2/m", "property": "relaxed structure and formation energy", "method": {"name": "r²SCAN", "program": "Our DFT code, and our DFT code for spin–orbit coupling, in r²SCAN's locally collinear form", "known_error": "On oxides and halides in our tests, it missed measured formation enthalpies by 0.07 eV per atom and volumes by 1% on average. Its competing phases and elements may have used any of our builds. Put on one zero, their energies agreed within 0.13 meV per atom in nine of ten, but about one magnetic run in fifty ended in another state."}, "notes": ["The values with spin–orbit coupling rest on a further run, with no atom moved and the spins started along c. All the others leave it out. In our tests on six compounds, our DFT code and VASP differed by 0.01 eV per atom on average in the coupling's effect on the formation energy.", "The hull is built from a list of measured and predicted phases of these elements, in the same method. Most of those were relaxed by a learned potential and then loosely by DFT, which in a few left the potential's cell as it was.", "In our tests the cohesive energies of 22 transition metals missed by 0.4 eV per atom on average, and a compound carries its elements' errors in proportion.", "The states at the Fermi level are averaged over about 0.1 eV.", "The formation energy is relative to fcc Ag, fcc Ir, Cl₂ molecules and F₂ molecules.", "Our list of phases has no other structure of this formula, so none was compared.", "Without a U, r²SCAN can turn an insulating oxide or halide with moments into a metal.", "The magnetic orders were compared without spin–orbit coupling, which is strong on Ir, and can change which is lowest.", "r²SCAN can give a metal moments that are too large, or that the real one lacks, and can choose the wrong order."], "caution": "Some of these results are doubtful; see the notes after them.", "structure": {"cell": {"a": 9.154, "b": 6.703, "c": 5.058, "beta": 118.6}, "sites": [["Ag", "2a", 0, 0, 0], ["Ir", "2d", 0, 0.5, 0.5], ["Cl", "4i", 0.2519, 0, 0.5087], ["F", "8j", 0.0809, 0.2966, 0.7997]], "relaxed_in": "r²SCAN", "before_relaxation": {"source": "a calculated one, made by putting other elements into a structure from the Materials Project or the Crystallography Open Database and relaxing it with the learned potential PET-OMat", "space_group": "P-1", "cell": {"a": 5.624, "b": 5.714, "c": 6.204, "alpha": 88.35, "beta": 63.23, "gamma": 62.26}, "sites": [["Ag", "1a", 0, 0, 0], ["Ir", "1g", 0, 0.5, 0.5], ["Cl", "2i", 0.2105, 0.2629, 0.7356], ["F", "2i", 0.0841, 0.1714, 0.3273], ["F", "2i", 0.4047, 0.4286, 0.2545]]}}, "values": {"formation_energy_eV_per_atom": -1.274, "energy_above_hull_meV_per_atom": 0, "cohesive_energy_eV_per_atom": 3.29, "band_gap_eV": 0.0, "states_at_fermi_level_per_eV_per_atom": 0.38, "unenhanced_sommerfeld_coefficient_mJ_per_K2_per_mol_of_atoms": 0.9, "density_g_per_cm3": 5.45, "volume_Å3_per_atom": 17.03, "magnetic_order": "ferromagnetic", "kind_of_order_is_decided_in_this_method": false, "net_moment_μB_per_formula_unit": 1.98, "formation_energy_with_spin_orbit_eV_per_atom": -1.291, "band_gap_with_spin_orbit_eV": 0.0, "states_at_fermi_level_with_spin_orbit_per_eV_per_atom": 0.38, "dimensions_of_bonding": 3, "is_polar": false, "nearest_neighbours_Å": {"Ir–F": 1.91, "Ir–Cl": 2.29, "Ag–F": 2.5}, "neighbours": {"Ag": "4 F at 2.50 Å and 2 Cl at 2.50 Å [AgF₄Cl₂ octahedron, angles 75 to 105°]", "Ir": "4 F at 1.91 Å and 2 Cl at 2.29 Å [IrF₄Cl₂ octahedron]", "Cl": "1 Ir at 2.29 Å and 1 Ag at 2.50 Å (Ir–Cl–Ag 114°)", "F": "1 Ir at 1.91 Å and 1 Ag at 2.50 Å (Ir–F–Ag 144°)"}, "lowest_mixture_of_other_formulas": [{"formula": "AgIrF6", "space_group": "R-3", "share_of_atoms": 0.667, "formation_energy_eV_per_atom": -1.606, "structure_is_from": "OQMD"}, {"formula": "AgIrCl6", "space_group": "C2", "share_of_atoms": 0.333, "formation_energy_eV_per_atom": -0.598, "structure_is_by_analogy": true}], "energy_above_that_mixture_meV_per_atom": -3}, "notes_on_the_results": {"notes": ["DFT reaches this structure both by itself and after a learned potential has taken the relaxation's first steps. No distortion of lower symmetry was looked for, except any that an order of spins or orbitals brings, so the crystal may be unstable against one.", "The crystal's relaxation began in space group P-1 with 8 atoms in the primitive cell, and ended within 0.03 Å of the higher symmetry of space group C2/m.", "Through its 2 Cl and 4 F, Ag shares corners with 6 Ir. Through its 2 Cl and 4 F, Ir shares corners with 6 Ag.", "The magnetic order is undecided, since the lowest states are too close to rank with confidence.", "The spins' common axis was held where it started, and another may be lower in energy.", "With spin–orbit coupling, Ir's spin density can point many ways within each atom, and r²SCAN has no unique form for that. The run with it takes the locally collinear form, which follows the spin's direction at each point. The gap and Ir's spin can depend strongly on that choice, and on the code. The projected form, which is our DFT code's default and takes only the spin along one axis, tends to give narrower gaps, and the multicollinear form wider ones. None is known to be the most accurate. We haven't tested this form's energies or densities of states against another code."]}, "run_times": {"relaxation_and_ground_state": ["Our DFT code, r²SCAN single point, 8 runs (8 atoms): from 6 s (150 k-points, light settings) to 13 s (5×5×5 k-mesh, spin-polarised, light settings) on 4 vCPUs (AMD EPYC), summing to 76 s.", "Our DFT code, r²SCAN single point, 21 runs (spin-polarised, light settings): from 5 s (8 atoms, 150 k-points) to 18 s (32 atoms, 45 k-points) on 16 vCPUs, summing to 3.4 min.", "Our DFT code, r²SCAN relaxation, 10 runs (spin-polarised): from 8 s (8 atoms, 120 k-points, 2 steps) to 2.1 min (32 atoms, 80 k-points, 8 steps) on 16 vCPUs (AMD EPYC), summing to 8.2 min.", "Our DFT code, r²SCAN single point with band energies, 2 runs (8 atoms, 768 k-points, spin-polarised): 26 s (bands at 37 k-points) and 38 s (bands at 843 k-points) on 16 vCPUs.", "Our DFT code, r²SCAN single point (8 atoms, 150 k-points, with the density of states on a finer mesh, spin-polarised): 3.9 min on 4 vCPUs (Intel Xeon).", "Our DFT code, r²SCAN+SOC single point (8 atoms, 150 k-points, with the density of states on a finer mesh): 51 min on 4 vCPUs (Intel Xeon).", "Together these used 7.1 vCPU-hours."]}}